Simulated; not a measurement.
{"formula": "WTe2", "space_group": "Pmn2_1", "property": "the optical frequencies, with the atoms that move in each", "method": {"name": "lattice dynamics at Γ, starting from the crystal as relaxed in AM05", "program": "VASP 6.6.1", "run_in": "AM05", "as_run": ["VASP calculated the vibrations at Γ from displacements in AM05, for the relaxed crystal."], "in_general": "The harmonic frequencies at the zone centre of the primitive cell are calculated in the ground state's own method and magnetic order, for a metal or an insulator. They leave out the longitudinal shift, anharmonicity and the rest of the zone, so they can't show that a crystal is stable. Against 15 or more crystals' measurements, r²SCAN's and HSE06's highest frequency was typically 2 or 3% off, more if soft. Our DFT code gives the force constants, or VASP the forces on displaced atoms, from which our own scripts take them. The scripts impose the crystal's symmetry and the acoustic sum rule, and find the modes."}, "notes": ["VASP calculated the vibrations at Γ from displacements in AM05, for the relaxed crystal."], "caution": "Some of these results are doubtful; see the notes after them.", "structure": {"cell": {"a": 3.431, "b": 6.247, "c": 22.837}, "sites": [["W", "2a", 0, -0.004, 0], ["W", "2a", 0, 0.6474, 0.4912], ["Te", "2a", 0, 0.255, 0.4315], ["Te", "2a", 0, 0.2531, 0.9046], ["Te", "2a", 0, 0.6036, 0.0597], ["Te", "2a", 0, 0.9045, 0.5866]], "relaxed_in": "AM05", "starting_structure": "a calculated one from the Materials Project"}, "values": {"lowest_optical_vibration_at_Γ_in_cm⁻¹": 0, "highest_vibration_at_Γ_without_the_longitudinal_shift_in_cm⁻¹": 245}, "notes_on_the_results": {"notes": ["Optical vibrations at Γ in cm⁻¹, each with the element that has the largest share of its kinetic energy: 0 (58% Te), 1 (58% Te), 2 (58% Te), 82 (84% Te), 82 (84% Te), 90 (65% Te), 90 (65% Te), 109 (100% Te), 109 (100% Te), 114 (92% Te), 114 (92% Te), 118 (84% Te), 118 (84% Te), 130 (93% Te), 130 (93% Te), 131 (84% Te), 131 (84% Te), 132 (91% Te), 132 (91% Te), 158 (51% W), 158 (51% W), 160 (84% Te), 160 (83% Te), 168 (65% W), 168 (65% W), 178 (57% Te), 178 (57% Te), 217 (65% W), 218 (64% W), 220 (78% W), 220 (79% W), 244 (51% W), 245 (51% W).", "The lowest frequency is too near zero to tell whether the crystal would distort, since for such a vibration a real one under 20 cm⁻¹ can't be told from an imaginary one.", "Each element's frequency in cm⁻¹, if one of its atoms moved in every primitive cell, all in step, with the other atoms held, as a root mean square over sites and directions: W 163 and Te 133. That leaves out the forces between an atom and its own copies, the nearest 3.4 Å away, so an atom that moved alone could be far faster. The root mean square of all the frequencies at Γ, with the three acoustic ones as zero, is 144 cm⁻¹."], "on_the_method": {"caveats": ["The lowest frequency is too near zero to tell whether the crystal would distort, since for such a vibration a real one under 20 cm⁻¹ can't be told from an imaginary one.", "Its layers, chains or molecules are all but unbound in this functional, so its volume probably depends on where the relaxation stopped."]}}, "run_times": {"this_calculation": ["VASP, AM05 forces in one displaced cell for Γ phonons, 24 runs (12 atoms, 196 k-points): 3.9 to 16 min each on 16 vCPUs, summing to 3.6 h."]}}